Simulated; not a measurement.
{"formula": "Ti2Pd4Pt", "space_group": "C2/m", "property": "optical response and colour of a metal", "method": {"name": "r²SCAN", "program": "dft", "known_error": "In our tests on 21 metals, its reflectance near 633 nm missed the measured one by 4 percentage points in the median, but by 19 to 28 in copper, TiN and AuAl₂, and in an earlier test by 38 in VN."}, "notes": ["The spectrum is that of independent particles, without local fields or spin–orbit coupling. The free electrons' damping isn't calculated, but taken as 0.1 eV. The transitions between bands are smeared by 0.1 eV, and their lifetimes, which would smooth peaks and dips, are left out.", "A reflectance is a flat surface's at normal incidence, and the colour is that of its mirror reflection in daylight. They and ε are means over polarisations. The film is free-standing and has that mean ε, and the sunlight is AM1.5G. The sphere is far smaller than the wavelength, and a value for a range is a mean over photon energy.", "The lowest plasmon is taken as the first energy at which ε₁ rises through zero with an ε₂ under 2, or under 5 if that zero is sharp. The strongest peak of energy loss can lie far higher. Over 8 eV ε₁ often grazes zero, so the plasmon can be many eV wide, and another zero could have counted. Its energy hasn't been tested against measurement."], "values": {"unscreened_plasma_energy_of_free_electrons_eV": 3.4, "least_unscreened_plasma_energy_over_polarisations_eV": 2.9, "polarisation_of_plasmon_and_onset": "in the direction in which the crystal conducts best", "lowest_plasmon_eV": 9.74, "interband_onset_eV": null, "reflectance_percent": {"450 nm": 59, "550 nm": 57, "633 nm": 57, "650 nm": 57}, "permittivity_at_633_nm": {"ε1": 11, "ε2": 30}, "interband_ε2": {"0.5 eV": 57, "0.75 eV": 40, "1 eV": 31, "1.25 eV": 29, "1.5 eV": 27, "2 eV": 30, "3 eV": 33, "5 eV": 6.9}, "colour_CIELAB": {"L*": 80, "a*": 1, "b*": -2, "C*": 2}, "sunlight_absorbed_by_an_opaque_piece_percent": 41, "daylight_through_a_10_nm_film_percent": 14, "width_of_hyperbolic_range_eV": 0.0, "absorption_of_a_small_sphere_in_water_um2_per_um3": {"400 to 700 nm": 7.7, "700 to 1350 nm": 3.7}, "mean_interband_ε2_from_800_to_2500_nm": 35}, "structure": {"cell": {"a": 8.954, "b": 3.775, "c": 6.264, "beta": 97.6}, "sites": [["Ti", "4i", 0.4245, 0, 0.2716], ["Pd", "4i", 0.1355, 0, 0.426], ["Pd", "4i", 0.282, 0, 0.8549], ["Pt", "2a", 0, 0, 0]], "relaxed_in": "r²SCAN", "starting_structure": "a calculated one from the Alexandria database"}, "ground_state": {"method": "r²SCAN", "program": "dft", "energy_above_hull_meV_per_atom": 54, "magnetic_order": "none"}, "notes_on_the_results": {"notes": ["The free electrons' plasma energy is 3.40 eV (3.7 at 41° from a, 3.6 along b and 2.9 at 33° from c). The plasmon is given for light polarised in the direction in which the crystal conducts best. That polarisation's ε₁ first rises through zero at 0.93 eV, but with an ε₂ of 42 that is too damped to count as a plasmon. The lowest zero that is sharp, or has little loss, is the plasmon at 9.74 eV.", "Up to 8 eV, the mean ε₂ of the transitions between bands has a local peak of 33 at 2.9 eV. For light polarised in the direction in which the crystal conducts best, the ε₂ of the transitions between bands is already over 1 at 0.3 eV, the lowest energy that is looked at, so no onset is given. A clear window, in which it stays under 1 just above the plasmon, is looked for only where the plasmon lies under 5 eV.", "At 633 nm, depending on the polarisation, the reflectance runs from 54 to 58%, a contrast of 4 points.", "The absorption of a small sphere of it in water has no strong, clear peak between 0.5 and 5 eV, but rises to 70 μm² per μm³ by 5 eV. The sphere's plasmon needs ε₁ near −3.5 and a small ε₂.", "From 0.49 eV to 0.97 eV, ε₁ is negative for one polarisation and positive for another, and that is the widest of several such stretches. But to count as hyperbolic it has to be larger in size than ε₂ in both, and no such range is 0.05 eV wide. Within that stretch it comes nearest at 0.76 eV, where ε is −11 + 54i at 31° from c and 13 + 34i at 23° from a."]}, "run_times": {"this_property": ["r²SCAN single point with independent-particle optics (7 atoms, 576 k-points, 126 bands, k·p interpolation between the k-points): 2.5 min on 4 vCPUs (Intel Xeon)."]}}